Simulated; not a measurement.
{"formula": "Rb2SrPbCl6", "space_group": "P2_1/c", "property": "electric field gradients and quadrupole couplings", "method": {"name": "r²SCAN+rVV10", "program": "dft", "known_error": "In our tests on 74 crystals, 83 quadrupole couplings of various elements lay typically 10% from the measured ones, and within 25% four times in five, though small ones can be far off."}, "notes": ["The gradients are for atoms at rest. Vzz is the tensor's principal value of largest size. A coupling is the size of eQVzz/h, for the isotope's tabulated quadrupole moment Q (Stone, IAEA, INDC(NDS)-0833, 2021). A site's number counts its element's sites in the structure's order.", "Spin–orbit coupling is left out, which can move the gradients at and beside Pb. In our tests it moved some heavy elements' by next to nothing, and Bi's in Bi₂Se₃ by over half.", "We haven't compared a gradient at Pb with measurement, so the known error doesn't cover it.", "The remaining notes are on the crystal's structure and ground state.", "Without spin–orbit coupling, the gap in r²SCAN+rVV10 of a halide of Tl or Pb is typically about 10% too narrow.", "With spin–orbit coupling a gap in r²SCAN+rVV10 is usually too narrow, so it needn't be nearer the real one than the gap without."], "caution": "Some of these results are doubtful; see the notes after them.", "values": {"sites": {"Rb": {"Vzz_1e21_V_per_m2": -1.87, "asymmetry": 0.46, "isotope": "87Rb", "quadrupole_coupling_size_MHz": 6.04, "highest_NQR_line_MHz": 3.13}, "Sr": {"Vzz_1e21_V_per_m2": 0.72, "asymmetry": 0.75, "isotope": "87Sr", "quadrupole_coupling_size_MHz": 5.31, "highest_NQR_line_MHz": 0.844}, "Pb": {"Vzz_1e21_V_per_m2": -2.32, "asymmetry": 0.89}, "Cl1": {"Vzz_1e21_V_per_m2": 4.98, "asymmetry": 0.27, "Vzz_axis": "towards a neighbouring Pb", "isotope": "35Cl", "quadrupole_coupling_size_MHz": 9.84, "highest_NQR_line_MHz": 4.98}, "Cl2": {"Vzz_1e21_V_per_m2": 4.87, "asymmetry": 0.09, "Vzz_axis": "towards a neighbouring Pb", "isotope": "35Cl", "quadrupole_coupling_size_MHz": 9.62, "highest_NQR_line_MHz": 4.82}, "Cl3": {"Vzz_1e21_V_per_m2": 5.06, "asymmetry": 0.15, "Vzz_axis": "towards a neighbouring Pb", "isotope": "35Cl", "quadrupole_coupling_size_MHz": 10.0, "highest_NQR_line_MHz": 5.02}}}, "structure": {"cell": {"a": 7.468, "b": 8.01, "c": 13.151, "beta": 124.21}, "sites": [["Rb", "4e", 0.2787, 0.0786, 0.7505], ["Sr", "2a", 0, 0, 0], ["Pb", "2d", 0.5, 0, 0.5], ["Cl", "4e", 0.1385, 0.0347, 0.25], ["Cl", "4e", 0.2435, 0.6965, 0.0563], ["Cl", "4e", 0.3674, 0.1947, 0.0557]], "relaxed_in": "r²SCAN+rVV10", "starting_structure": "a calculated one from the Alexandria database"}, "ground_state": {"method": "r²SCAN+rVV10", "program": "dft", "energy_above_hull_meV_per_atom": 35, "magnetic_order": "none"}, "notes_on_the_results": {"notes": ["By Löwdin's projections, Cl1's p orbital along the axis of Vzz holds 1.78 electrons, and the two across it 1.91 each on average; Cl2's p orbital along the axis of Vzz holds 1.78 electrons, and the two across it 1.91 each on average; Cl3's p orbital along the axis of Vzz holds 1.78 electrons, and the two across it 1.91 each on average. These counts move charge from anions to cations, so they compare only between sites with like neighbours, and to about 0.03 electron. In our tests an imbalance of under 0.2 electron followed the gradient poorly.", "Where the asymmetry is near 1, Vzz's sign and axis say little."]}, "run_times": {"this_property": ["r²SCAN+rVV10 single point with electric field gradients (20 atoms, 72 k-points): 19 s on 16 vCPUs (Intel Xeon).", "r²SCAN+rVV10 single point (20 atoms, 72 k-points): 25 s on 16 vCPUs (Intel Xeon).", "Together these used 12 vCPU-minutes."]}}